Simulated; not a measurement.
{"formula": "Li(H2SeO3)(HSeO3)", "space_group": "Pc", "property": "Bader charges", "method": {"name": "r²SCAN, with Bader's analysis of the density", "program": "our DFT code", "known_error": "In our tests on over 100 crystals, our DFT code's and VASP's mean charges of an element differed by 0.01 e in the median, and by about 0.3 e at most, in perchlorates, where our DFT code's match a calculation with all the electrons."}, "notes": ["A Bader charge is not an oxidation state: in a salt it's usually smaller, and in an alloy it also counts how the atoms share the space.", "Our own script averages the atoms' charges, and gives any maximum of the density on a bond between two like atoms of a non-metal or metalloid to those atoms.", "The remaining notes are on the crystal's structure and ground state.", "The gap in r²SCAN is typically 20 to 30% too narrow, by our tests."], "values": {"mean_charges_e": {"Li": 0.92, "H": 0.65, "Se": 2.09, "O": -1.18}, "mean_basin_volumes_Å3": {"Li": 3.1, "H": 1.4, "Se": 14.6, "O": 15.5}}, "structure": {"cell": {"a": 5.46, "b": 7.935, "c": 7.137, "beta": 122.91}, "sites": [["Li", "2a", 0, 0.2395, 0], ["H", "2a", 0.0072, 0.392, 0.6063], ["H", "2a", 0.4996, 0.2269, 0.5605], ["H", "2a", 0.9039, 0.1485, 0.3317], ["Se", "2a", 0.33, 0.1008, 0.7752], ["Se", "2a", 0.6149, 0.3935, 0.2282], ["O", "2a", 0.0764, 0.0247, 0.5226], ["O", "2a", 0.171, 0.2724, 0.8038], ["O", "2a", 0.4164, 0.2904, 0.3009], ["O", "2a", 0.5792, 0.2045, 0.7204], ["O", "2a", 0.8094, 0.2291, 0.1973], ["O", "2a", 0.9015, 0.4801, 0.4811]], "relaxed_in": "r²SCAN", "starting_structure": "a measured one, of the deuterated compound, from the Crystallography Open Database"}, "ground_state": {"method": "r²SCAN", "program": "our DFT code", "energy_above_hull_meV_per_atom": 0, "magnetic_order": "none"}, "run_times": {"this_property": ["Our DFT code, r²SCAN single point with Bader charges (24 atoms, 144 k-points): 18 s on 16 vCPUs (AMD EPYC)."]}}